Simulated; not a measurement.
{"formula": "Zn2SeS", "space_group": "P-4m2", "property": "phonon spectrum", "method": {"name": "harmonic phonons by finite displacements in r²SCAN", "program": "The DFT code for the forces and phonopy 4.13 for the interpolation, with our own scripts for the force constants and sums", "known_error": "In our tests of r²SCAN on insulators without moments, the highest optical frequency at Γ, without any longitudinal shift, was typically 1.3% from the measured one (91 crystals) and the entropy at 298 K 1.2% (62), with nine in ten within about 6 and 4%, but one soft polar mode was 30% too low."}, "notes": ["The force constants are from frozen waves at 10 distinct wavevectors, on a superlattice that is at least 15 Å across.", "The LO–TO splitting is from Born charges and ε∞ found by perturbation theory with r²SCAN.", "The optical frequencies at Γ are without the shift of the longitudinal modes.", "The sums over the modes are given whether or not the crystal survives to each temperature, and leave out anharmonicity and thermal expansion.", "An instability between the calculated wavevectors could be missed, as could a weak one to a uniform strain.", "The Debye temperature is that of a Debye spectrum with the same mean frequency, and can lie far from the usual one, which rests on the sound waves.", "The dispersion's lines are in the reciprocal axes of the conventional cell, and run from Γ up to the wave that doubles the primitive cell. A point with * is interpolated, which is least sure for the lowest branches, and can make a real mode imaginary. At ζ = 0 the longitudinal modes have their shift for that direction.", "The remaining notes are on the crystal's structure and ground state.", "The gap in r²SCAN is typically 20 to 30% too narrow, by our tests."], "values": {"has_imaginary_modes": false, "highest_frequency_cm-1": 322, "optical_frequencies_at_gamma_cm-1": [82, 82, 205, 210, 214, 214, 280, 280, 286], "highest_longitudinal_frequency_at_gamma_cm-1": 321, "frequencies_at_zone_boundary_cm-1": {"R": [58, 61, 65, 68, 180, 189, 214, 216, 222, 277, 291, 306], "Z": [63, 63, 76, 76, 118, 141, 213, 213, 248, 281, 281, 322], "X": [65, 76, 97, 98, 155, 162, 213, 219, 229, 278, 297, 320], "M": [77, 81, 81, 86, 203, 208, 215, 215, 219, 295, 301, 301], "A": [92, 92, 102, 113, 184, 187, 210, 210, 221, 299, 308, 308]}, "dispersion_cm-1": {"(ζ, 0, 0)": {"ζ = 0": [0, 0, 0, 82, 82, 205, 210, 214, 233, 280, 286, 318], "ζ = 1/8*": [21, 34, 54, 82, 91, 200, 209, 214, 234, 280, 286, 319], "ζ = 1/4*": [40, 63, 82, 95, 106, 190, 210, 214, 235, 279, 289, 321], "ζ = 3/8*": [56, 79, 85, 103, 134, 177, 213, 215, 232, 278, 294, 320], "ζ = 1/2": [65, 76, 97, 98, 155, 162, 213, 219, 229, 278, 297, 320]}, "(ζ, ζ, 0)": {"ζ = 0": [0, 0, 0, 82, 82, 205, 210, 214, 233, 280, 286, 318], "ζ = 1/8*": [40, 41, 69, 88, 95, 196, 207, 217, 233, 277, 295, 317], "ζ = 1/4": [69, 69, 94, 104, 132, 186, 205, 220, 232, 281, 304, 314], "ζ = 3/8*": [79, 80, 90, 93, 177, 196, 209, 221, 227, 289, 305, 307], "ζ = 1/2": [77, 81, 81, 86, 203, 208, 215, 215, 219, 295, 301, 301]}, "(0, 0, ζ)": {"ζ = 0": [0, 0, 0, 82, 82, 205, 214, 214, 232, 280, 280, 321], "ζ = 1/8*": [18, 18, 34, 82, 82, 197, 214, 214, 236, 280, 280, 321], "ζ = 1/4*": [37, 37, 67, 82, 82, 179, 214, 214, 243, 280, 280, 321], "ζ = 3/8*": [54, 54, 80, 80, 98, 158, 213, 213, 247, 280, 280, 322], "ζ = 1/2": [63, 63, 76, 76, 118, 141, 213, 213, 248, 281, 281, 322]}}, "density_of_states": {"bin_width_cm-1": 20, "percent_of_modes": [0, 1, 3, 12, 15, 4, 1, 3, 7, 4, 14, 11, 0, 2, 11, 11, 0]}, "mean_frequency_cm-1": 183, "mean_frequency_by_element_cm-1": {"Zn": 149, "Se": 167, "S": 267}, "debye_temperature_of_the_mean_frequency_K": 351, "widest_gap_cm-1": 29, "branch_groups": [{"branches": 9, "range_cm-1": [0, 248], "kinetic_energy_percent": {"Zn": 62, "Se": 33}}, {"branches": 3, "range_cm-1": [277, 322], "kinetic_energy_percent": {"S": 84, "Zn": 15}}], "zero_point_energy_meV_per_atom": 34.0, "vibrational_free_energy_meV_per_atom": {"50 K": 33, "100 K": 30, "200 K": 11, "298 K": -18, "600 K": -149, "1000 K": -382}, "vibrational_entropy_J_per_K_mol_atoms": {"50 K": 3.7, "100 K": 11.1, "200 K": 23.7, "298 K": 32.6, "600 K": 49.4, "1000 K": 61.9}, "isochoric_heat_capacity_J_per_K_mol_atoms": {"50 K": 7.0, "100 K": 14.6, "200 K": 21.2, "298 K": 23.1, "600 K": 24.5, "1000 K": 24.8}, "isochoric_specific_heat_at_298_K_J_per_g_K": 0.382, "mean_on_site_force_constant_N_per_m": {"Zn": 105, "Se": 152, "S": 145}, "rms_displacement_along_one_axis_at_298_K_Å": {"Zn": 0.108, "Se": 0.093, "S": 0.093}, "rms_displacement_along_one_axis_at_0_K_Å": {"Zn": 0.048, "Se": 0.041, "S": 0.05}, "rms_displacement_by_axis_at_298_K_Å": {"Zn": {"c": 0.108, "perpendicular to c": 0.108}, "Se": {"c": 0.093, "perpendicular to c": 0.094}, "S": {"c": 0.094, "perpendicular to c": 0.093}}}, "structure": {"cell": {"a": 3.909, "c": 5.527}, "sites": [["Zn", "2g", 0, 0.5, 0.2629], ["Se", "1a", 0, 0, 0], ["S", "1c", 0.5, 0.5, 0.5]], "relaxed_in": "r²SCAN", "starting_structure": "a calculated one from the Materials Project"}, "ground_state": {"method": "r²SCAN", "program": "dft", "energy_above_hull_meV_per_atom": 10, "magnetic_order": "none"}, "notes_on_the_results": {"notes": ["The zone's boundary is listed only where a wave doubles the cell. The softest mode there has 51% of its kinetic energy on Zn and 49% on Se, and moves the atoms mostly perpendicular to c. Zn moves furthest."]}, "run_times": {"this_property": ["r²SCAN single point, 21 runs: from 8 s (4 atoms, 256 k-points) to 23 s (8 atoms, 128 k-points) on 4 vCPUs, summing to 6.0 min.", "r²SCAN single point, 21 runs (16 atoms, 64 k-points): 10 to 14 s each on 16 vCPUs (AMD EPYC), summing to 4.2 min.", "r²SCAN DFPT permittivity and Born charges with their ground state (4 atoms, 245 k-points, further k-points of its own for the field's response): 27 s on 4 vCPUs (AMD EPYC).", "phonopy, phonon spectrum and thermal properties from given force constants (4 atoms): 2 s on 4 vCPUs (AMD EPYC).", "phonopy, phonon density of states from given force constants (4 atoms): 1 s on 4 vCPUs (AMD EPYC).", "phonopy, phonon dispersion from given force constants (4 atoms): 2 s on 4 vCPUs (AMD EPYC).", "Together these used 94 vCPU-minutes."]}}